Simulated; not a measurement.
{"formula": "CsCaMn2Br8", "space_group": "P-3", "property": "plasma frequency and Fermi velocity", "method": {"name": "r²SCAN+U+rVV10 (U = 1.7 eV on Mn)", "program": "The DFT code and BoltzTraP2 26.3.1", "known_error": "In our tests on 28 metals, its plasma frequencies missed the measured ones by 13% in the median and were mostly too high, most of all in the magnets Fe and FeSn, at 1.7 and 2.6 times the measured."}, "notes": ["BoltzTraP2 interpolated the bands from 266 irreducible k-points. The sums over the Fermi surface are at 300 K, without spin–orbit coupling. The plasma frequency is Drude's, unscreened. All electrons are taken to have one mean free path λ, which isn't calculated. Correlations that make electrons heavier are left out.", "These figures depend on the U, and this method can leave a real Mott insulator metallic.", "These are the figures of the magnetic order that is given, and can change much with that order.", "The remaining notes are on the crystal's structure and ground state.", "r²SCAN+U+rVV10 can choose the wrong magnetic order, or give one to a crystal that really has none."], "caution": "The crystal's structure or ground state is in some doubt; see the notes after the results.", "values": {"plasma_frequency_eV": 0.81, "rms_fermi_velocity_1e5_m_per_s": 1.0, "resistivity_times_mean_free_path_1e-16_ohm_m2": 83.2, "lowest_plasma_frequency_eV": 0.73, "highest_plasma_frequency_eV": 0.84, "resistivity_times_mean_free_path_along_best_axis_1e-16_ohm_m2": 78.4, "resistivity_times_mean_free_path_along_worst_axis_1e-16_ohm_m2": 94.9, "spin_polarisation_of_current_percent": 100}, "structure": {"cell": {"a": 6.817, "c": 9.78}, "sites": [["Cs", "1a", 0, 0, 0], ["Ca", "1b", 0, 0, 0.5], ["Mn", "2d", "1/3", "2/3", 0.2497], ["Br", "2d", "1/3", "2/3", -0.0005], ["Br", "6g", 0.0208, 0.3458, 0.6764]], "relaxed_in": "r²SCAN+U+rVV10 (U = 1.7 eV on Mn)", "starting_structure": "a calculated one from the Alexandria database"}, "ground_state": {"method": "r²SCAN+U+rVV10", "program": "dft", "energy_above_hull_meV_per_atom": 106, "magnetic_order": "ferromagnetic"}, "notes_on_the_results": {"notes": ["The plasma frequency is 0.84 eV in the ab plane and 0.73 along c, with a root mean square of 0.81.", "The resistivity times λ is 78.4 × 10⁻¹⁶ Ω m² in the ab plane and 94.9 along c, with a harmonic mean of 83.2.", "The mean plasma frequency is 0.81 eV for the majority spin and 0.00 eV for the minority spin, which add in squares. In these sums the two spins have 0.82 and 0.00 states per eV and atom. With one relaxation time, the current's spin polarisation is 100%, in favour of the majority spin.", "The remaining notes are on the crystal's structure and ground state.", "The ground state's Fermi level lies about 0.2 eV below a gap of about 4.0 eV, with 1 hole between them for every 12 atoms.", "The crystal comes out as a metal with its U, which suits insulators: a U favours moments, and an order of charges or orbitals that would open a gap can be missed."]}, "run_times": {"this_property": ["r²SCAN+U+rVV10 single point with band energies, 5 runs (12 atoms, 288 k-points, spin-polarised): from 32 s (bands at 38 k-points) to 77 s (bands at 320 k-points) on 16 vCPUs (Intel Xeon), summing to 5.3 min.", "BoltzTraP2, band interpolation and Boltzmann transport, 3 runs (12 atoms, 8 bands): from 4 s (38 irreducible k-points) to 5 s (116 irreducible k-points) on 4 vCPUs (AMD EPYC), summing to 13 s.", "Together these used 85 vCPU-minutes."]}}